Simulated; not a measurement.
{"formula": "CuAl", "space_group": "Pnma", "property": "surface energy and work function", "of": {"face": "(0 0 1)", "termination": "CuAl, with CuAl at 1.11 Å beneath it as cut"}, "method": {"name": "r²SCAN on a slab", "program": "dft", "known_error": "In our r²SCAN tests, work functions were 0.2 eV too low on average and up to 0.7 (37 faces of 16 crystals), and five elements' mean surface energies within 21% of measurement; compounds' are untested."}, "notes": ["The surface stress is rough: in our test on one face of a metal, it went from 0.8 to 1.9 N/m with the mesh and the thickness.", "The cut breaks 28.6 Cu–Al (2.49 to 2.66 Å), 9.5 Al–Al (2.87 Å) and 9.5 Cu–Cu (2.56 Å) bonds per nm², for the two new faces together.", "The slab is bare and stoichiometric. A learned potential (PET-OMat) chose its cut and starting positions, from which r²SCAN relaxed it. A reconstruction may have been missed, and no other thickness was tried."], "caution": "The crystal's structure or ground state is in some doubt; see the notes after the results.", "values": {"surface_energy_J_per_m2": 1.29, "work_function_eV": 4.06, "tensile_surface_stress_averaged_over_directions_N_per_m": -0.2, "outer_atoms_move_out_from_slab_middle_A": {"Cu": -0.16, "Al": -0.26}}, "structure": {"cell": {"a": 5.146, "b": 4.07, "c": 5.08}, "sites": [["Cu", "4c", 0.0423, 0.25, 0.1472], ["Al", "4c", 0.1464, 0.25, 0.634]], "relaxed_in": "r²SCAN", "starting_structure": "a calculated one from the Alexandria database", "slab": {"atoms": 24, "thickness_A": 15.2, "surface_cell": {"a": 4.07, "b": 5.15, "gamma": 90.0}}}, "ground_state": {"method": "r²SCAN", "program": "dft", "energy_above_hull_meV_per_atom": 31, "magnetic_order": "none"}, "notes_on_the_results": {"notes": ["The remaining notes are on the crystal's structure and ground state.", "The crystal lies 31 meV per atom above another structure of this formula, a measured one (COD 9017528) in space group C2/m."]}, "run_times": {"this_property": ["The learned potential PET-OMat, first guess at the structure, which DFT may not use (8 atoms): 14 s on 4 vCPUs (AMD EPYC).", "The learned potential PET-OMat, screening and relaxations of candidate slabs, 3 runs (at most 112 atoms): from 35 s (1 face) to 3.1 min (13 faces) on 16 vCPUs (Intel Xeon), summing to 4.5 min.", "r²SCAN relaxation in a fixed cell, 3 runs (24 atoms, cell with vacuum): from 18 s (56 k-points, 3 steps) to 49 s (72 k-points, 5 steps) on 16 vCPUs (AMD EPYC), summing to 86 s.", "r²SCAN single point, 6 runs: from 9 s (8 atoms, 2,002 k-points) to 54 s (24 atoms, 154 k-points, cell with vacuum) on 16 vCPUs (AMD EPYC), summing to 2.4 min.", "Together these used 2.2 vCPU-hours.", "These runs were for 3 cuts of its faces together."]}}